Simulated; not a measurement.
{"material": "amorphous Al₈₅Sc₁₅ oxynitride with 13% N", "nominal_atomic_percent": {"Al": 35.29, "N": 7.6, "O": 50.88, "Sc": 6.23}, "how_its_cells_were_made": "The learned potential PET-MAD-S 1.6 cooled 6 melts of about 100 atoms (starting temperature 3000 to 3400 K) at 66 to 74 K/ps, with its pressure corrected to DFT's, to 45% of their starting temperature, and then to 300 K in a few ps. VASP, in r²SCAN+rVV10 without spin, then relaxed each glass's atoms and volume at 0 K. Springs kept the hot anions from pairing. So fast a quench leaves more disorder than a real glass has, and the composition may really crystallise or unmix.", "cell": "Number 5 of 6. One cell's values scatter about the glass's.", "atoms_in_the_cell": {"Al": 35, "N": 7, "O": 51, "Sc": 6}, "structure": {"method": "A learned potential's quench, last relaxed in r²SCAN+rVV10 by our DFT code.", "cubic_cell_side_angstrom": 10.218, "positions_angstrom": {"Al": [[9.25, 1.34, 4.42], [1.77, 2.89, 4.79], [6.98, 5.79, 4.15], [8.47, 6.36, 6.87], [6.62, 2.81, 5.26], [7.42, 8.05, 1.82], [5.93, 2.62, 9.89], [5.45, 3.22, 2.88], [4.38, 0.69, 1.18], [5.15, 8.19, 3.91], [8.05, 6.47, 9.63], [0.14, 2.39, 1.66], [0.91, 7.33, 8.31], [9.43, 3.33, 6.69], [0.3, 4.28, 9.37], [4.54, 8.05, 0.87], [1.08, 5.79, 5.64], [10.02, 7.09, 3.02], [4.25, 0.76, 4.49], [8.05, 8.69, 4.36], [5.24, 5.21, 0.08], [9.12, 9.04, 9.18], [2.38, 8.99, 2.77], [0.19, 4.69, 2.78], [6.87, 0.79, 2.51], [5.94, 5.2, 7.3], [2.51, 8.37, 5.5], [6.24, 10.2, 9.28], [4.69, 2.84, 7.61], [1.79, 9.53, 10.17], [8.82, 1.71, 9.28], [2.46, 2.26, 9.44], [7.87, 4.2, 0.82], [10.05, 8.98, 6.26], [9.73, 9.99, 1.87]], "N": [[8.07, 9.61, 2.6], [1.32, 3.25, 0.37], [8.13, 7.03, 3.21], [3.63, 9.2, 4.13], [5.03, 1.33, 2.87], [5.33, 4.12, 8.82], [8.03, 0.2, 8.61]], "O": [[2.82, 1.56, 5.15], [9.12, 3.72, 2.07], [7.69, 2.91, 9.83], [0.59, 8.66, 2.92], [8.82, 10.13, 5.41], [1.22, 9.64, 5.46], [7.85, 8.13, 0.11], [1.31, 5.67, 8.95], [6.91, 5.76, 0.68], [0.11, 2.45, 5.39], [1.3, 3.36, 3.06], [9.95, 2.85, 8.33], [2.98, 2.46, 7.77], [6.4, 8.97, 4.9], [7.23, 5.56, 5.86], [5.59, 1.5, 8.45], [5.96, 9.08, 7.87], [9.79, 5.08, 6.7], [4.64, 9.55, 10.17], [0.27, 9.32, 7.92], [1.14, 7.31, 6.58], [3.9, 2.19, 0.32], [3.66, 5.03, 0.94], [9.53, 1.24, 0.64], [4.71, 6.88, 9.83], [2.54, 6.74, 4.74], [8.84, 7.77, 5.81], [7.89, 2.58, 6.43], [2.23, 8.0, 9.35], [5.68, 8.3, 2.15], [0.06, 1.12, 2.98], [5.29, 3.79, 6.2], [2.12, 4.36, 5.64], [3.92, 3.86, 3.48], [7.62, 1.78, 3.84], [3.02, 7.74, 1.69], [9.1, 5.07, 10.01], [3.28, 9.15, 6.93], [4.58, 6.31, 6.86], [2.58, 0.04, 1.48], [1.95, 0.64, 9.11], [5.56, 1.32, 5.62], [7.19, 6.16, 8.15], [0.62, 6.07, 1.77], [0.07, 5.73, 4.17], [6.3, 0.94, 0.71], [0.11, 9.1, 0.38], [9.33, 7.28, 8.51], [5.33, 6.46, 4.04], [6.0, 3.6, 1.27], [6.61, 4.04, 3.9]], "Sc": [[2.96, 3.43, 1.74], [4.4, 7.9, 8.04], [3.94, 5.31, 5.07], [2.11, 0.53, 7.03], [6.91, 0.14, 6.63], [2.22, 6.31, 0.47]]}}, "density": {"method": "The volume that VASP's r²SCAN+rVV10 gave after the learned potential's quench.", "known_error": "It was 4% from the measured density (root mean square) in 45 oxide glasses and dense films.", "g_per_cm3": 3.31}, "thermal_conductivity": {"method": "Calculated by the harmonic theory of Allen and Feldman, in r²SCAN+rVV10 without spin, by our plane-wave PAW DFT code. That relaxed the cell's atoms again at its volume, to 0.003 eV/Å, and found its force constants by perturbation theory, at 500 eV and Γ. They were interpolated to 4×4×4 wavevectors, with the long-ranged forces of the Born charges. A mode's diffusivity sums its couplings to the others by the heat flux, and we gave that sum's delta function a Gaussian's standard deviation of 1.5 meV, which is four spacings of the lower half of the modes. The modes have Bose–Einstein statistics, and the structure is frozen at every temperature. Anharmonicity, the long free paths of sound waves, any electrons' heat and a film's interfaces are left out.", "known_error": "It usually reads low, and it failed its check on films. For about 55 bulk oxide glasses at room temperature, it gave a median 0.8 of the measured value, and 0.65 to 1.1 for eight in ten. About a quarter of those were measured as diffusivities, which we multiplied by our own heat capacities. For 19 oxide and nitride films the median was 0.8 too, but that range was 0.5 to 1.6, and it predicted the changes between one laboratory's films no better than assuming none. In–Zn and In–Ga–Zn oxides read 0.45 to 0.75, and no oxide of Hf or Zr could be checked. Other temperatures are nearly unchecked, and the cold values can be much lower still, as Si₃N₄'s was at 100 K.", "cautions": ["Some of these results are doubtful; see the notes after them."], "at_300_k_w_per_m_k": 1.44, "along_x_y_and_z_at_300_k_w_per_m_k": [1.42, 1.48, 1.41], "by_temperature_w_per_m_k": {"100 K": 0.547, "150 K": 0.867, "200 K": 1.12, "250 K": 1.3, "300 K": 1.44, "400 K": 1.61, "500 K": 1.71, "600 K": 1.78}, "notes_on_the_results": {"cautions": ["In this cell, halving or doubling the Gaussian changes the value at 100 K by 12%."]}}, "dielectric_response": {"method": "Perturbation theory in r²SCAN+rVV10 by our DFT code, on a shifted 2×2×2 mesh, with the ions' part from the harmonic modes at Γ. One soft mode can dominate that part in a cell.", "known_error": "These weren't themselves checked against measurements. In 356 oxide cells both constants were a median 2% above those of a method in VASP, whose static constant erred by about 25% against measured oxides. That one was 1.6 to 1.8 times too high for five of nine films with much La or Zr, and only 0.4 to 0.6 of the four highest measured constants, those of Nb₂O₅, SrTa₂O₆, LaLuO₃ and a bismuth borate.", "electronic_dielectric_constant": 3.28, "static_dielectric_constant": 9.94, "mean_born_charges_e": {"Al": 2.75, "N": -2.25, "O": -2.0, "Sc": 3.56}}, "run_times": ["r²SCAN+rVV10 relaxation, perturbation theory with a field and Allen–Feldman sums in our DFT code (99 atoms): 397 s on 16 vCPUs (AMD EPYC)."]}